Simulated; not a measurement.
{"formula": "NiCu4Au5", "space_group": "P4/mmm", "property": "optical response and colour of a metal", "method": {"name": "r²SCAN", "program": "dft", "known_error": "In our tests on 21 metals, its reflectance near 633 nm missed the measured one by 4 percentage points in the median, but by 19 to 28 in copper, TiN and AuAl₂, and in an earlier test by 38 in VN."}, "notes": ["The spectrum is that of independent particles, without local fields or spin–orbit coupling. The free electrons' damping isn't calculated, but taken as 0.1 eV. The transitions between bands are smeared by 0.1 eV, and their lifetimes, which would smooth peaks and dips, are left out.", "A reflectance is a flat surface's at normal incidence, and the colour is that of its mirror reflection in daylight. They and ε are means over polarisations. The film is free-standing and has that mean ε, and the sunlight is AM1.5G. The sphere is far smaller than the wavelength, and a value for a range is a mean over photon energy.", "r²SCAN puts the filled d bands of Cu and Au too high, so any transitions from them begin too low, in a true metal by some tenths of an eV.", "The lowest plasmon is taken as the first energy at which ε₁ rises through zero with an ε₂ under 2, or under 5 if that zero is sharp."], "values": {"unscreened_plasma_energy_of_free_electrons_eV": 7.01, "least_unscreened_plasma_energy_over_polarisations_eV": 6.79, "polarisation_of_plasmon_and_onset": "none, as they are those of the mean ε", "lowest_plasmon_eV": null, "interband_onset_eV": null, "reflectance_percent": {"450 nm": 54, "550 nm": 64, "633 nm": 70, "650 nm": 72}, "permittivity_at_633_nm": {"ε1": -11, "ε2": 11}, "interband_ε2": {"0.5 eV": 69, "0.75 eV": 33, "1 eV": 20, "1.25 eV": 18, "1.5 eV": 13, "2 eV": 10, "3 eV": 7.6, "5 eV": 4.8}, "plasmonic_quality_−ε1/ε2_at_633_nm": 1.1, "colour_CIELAB": {"L*": 84, "a*": 1, "b*": 9, "C*": 9}, "sunlight_absorbed_by_an_opaque_piece_percent": 25, "daylight_through_a_10_nm_film_percent": 36, "width_of_hyperbolic_range_eV": 0.0, "absorption_of_a_small_sphere_in_water_um2_per_um3": {"400 to 700 nm": 26, "700 to 1350 nm": 2.9}, "mean_interband_ε2_from_800_to_2500_nm": 26}, "structure": {"cell": {"a": 2.883, "c": 17.329}, "sites": [["Ni", "1a", 0, 0, 0], ["Cu", "2g", 0, 0, 0.197], ["Cu", "2g", 0, 0, 0.3991], ["Au", "1d", 0.5, 0.5, 0.5], ["Au", "2h", 0.5, 0.5, 0.097], ["Au", "2h", 0.5, 0.5, 0.2982]], "relaxed_in": "r²SCAN", "starting_structure": "a calculated one from the Alexandria database"}, "ground_state": {"method": "r²SCAN", "program": "dft", "energy_above_hull_meV_per_atom": 28, "magnetic_order": "none"}, "notes_on_the_results": {"notes": ["The free electrons' plasma energy is 7.01 eV (7.1 across c and 6.8 along c). The mean ε₁ first rises through zero at 5.63 eV, but with an ε₂ of 4.5 that is too damped to count as a plasmon. With such a loss a zero counts only if its width is under a fifth of its energy, and this one's width is more than that energy. The mean ε has no plasmon up to 24 eV.", "The mean ε₂ of the transitions between bands is already over 1 at 0.3 eV, the lowest energy that is looked at, so no onset is given.", "The absorption of a small sphere of it in water has no strong, clear peak between 0.5 and 5 eV, but rises to 84 μm² per μm³ by 5 eV. The sphere's plasmon needs ε₁ near −3.5 and a small ε₂.", "From 6.03 eV to 7.26 eV, ε₁ is negative for one polarisation and positive for another, and that is the widest of several such stretches. But to count as hyperbolic it has to be larger in size than ε₂ in both, and no such range is 0.05 eV wide. Within that stretch it comes nearest at 7.01 eV, where ε is −0.16 + 3.9i across c and 0.18 + 4.3i along c."]}, "run_times": {"this_property": ["r²SCAN single point with independent-particle optics (10 atoms, 484 k-points, 242-point k-mesh for the optics, 149 bands, k·p interpolation between the k-points): 98 s on 4 vCPUs (AMD EPYC)."]}}